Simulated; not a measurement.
{"formula": "GdTi0.125Al0.875O3", "space_group": "Pnma", "property": "random alloy", "of": {"alloy": "GdTi1-xAlxO3", "x": 0.875}, "method": {"name": "r²SCAN+U (U = 1.4 eV on Ti) on a special quasirandom cell of 80 atoms, at 0 K and without the entropy of mixing; the gap is HSE06's without spin–orbit coupling, from that cell's highest filled level to its lowest empty one", "program": "The DFT code, and icet 4.0 for the arrangement", "known_error": "In our tests on seven magnetic oxides of Ti or V, HSE06's gap was 0.9 to 2.2 eV wider than the measured one."}, "notes": ["The gap is that of one small arrangement, whose outermost levels may lie on a few atoms, so it can differ in a larger cell.", "In our tests two codes' mixing energies differed by up to 1.3 meV per atom, which here would be 0.06 eV in the interaction parameter.", "r²SCAN+U can choose the wrong magnetic order for an end member, or give one to a crystal that really has none.", "The cell holds only 2 Ti atoms, so it is a rough stand-in for a random alloy.", "The distances are means over each shared site's 6 nearest atoms."], "structure": {"cell": {"a": 5.363, "b": 7.479, "c": 5.274}, "sites": [["Gd", "4c", 0.0469, 0.25, 0.4896], [{"Ti": 0.125, "Al": 0.875}, "4a", 0, 0, 0], ["O", "4c", 0.4832, 0.25, 0.5793], ["O", "8d", 0.2099, 0.5419, 0.711]], "relaxed_in": "r²SCAN+U", "starting_structure": "one between the relaxed GdTiO3 and GdAlO3, both begun in the structure of GdTiO3, which is a calculated one from the Materials Project"}, "values": {"band_gap_eV": 2.56, "mixing_energy_meV_per_atom": 10.4, "interaction_parameter_eV_per_shared_site": 0.473, "formation_energy_eV_per_atom": -3.642, "net_spin_moment_μB_per_atom": 1.37, "mean_sizes_of_spin_moments_in_atomic_spheres_μB": {"Gd": 6.86, "Ti": 0.63}, "density_g_per_cm3": 7.37, "volume_Å3_per_atom": 10.58, "volume_above_vegards_law_percent": 0.3, "mean_nearest_neighbour_distances_Å": {"Ti–O": 2.01, "Al–O": 1.91}}, "ground_state": {"method": "r²SCAN+U", "program": "dft", "energy_above_hull_meV_per_atom": 10}, "notes_on_the_results": {"notes": ["The cell's spins were started in the ferrimagnetic order that was found for GdTiO3, with its ions' orbitals filled as in the end members. Another cell, which was started in GdAlO3's order, gave a mixing energy of 10.8 meV per atom, at x = 0.875. No other start was tried, so a lower state may exist, and a real alloy's spins may be disordered. The mixing energy is taken from each end member's own lowest state, which for GdAlO3 is antiferromagnetic.", "Of its spins, 2 of the 2 on Ti ended against the net moment, and none had turned over.", "The structure is the supercell's average, in GdTiO3's symmetry, and the atoms lie up to 0.11 Å from its sites. A learned potential took the relaxation's first steps, and DFT finished it.", "The formation energy is relative to ferromagnetic hcp Gd, fcc Al, Ti's fitted energy and O₂'s fitted energy."]}, "run_times": {"this_property": ["r²SCAN+U single point, 27 runs (20 atoms, spin-polarised): from 12 s (24 k-points, light settings) to 42 s (180 k-points) on 4 vCPUs, summing to 11 min.", "r²SCAN+U single point, 18 runs (spin-polarised): from 9 s to 32 s (both of those: 20 atoms, 36 k-points, light settings) on 16 vCPUs, summing to 5.0 min.", "r²SCAN+U search for the lowest filling of the orbitals, 2 runs (20 atoms, 18 k-points, spin-polarised, light settings): 18 s to 3.8 min each on 4 vCPUs.", "r²SCAN+U relaxation, 2 runs (20 atoms, spin-polarised): 14 s (36 k-points, 6 steps) and 60 s (90 k-points, 8 steps) on 16 vCPUs.", "r²SCAN+U single point with band energies, 3 runs (20 atoms, 180 k-points, spin-polarised): from 13 s (bands at 10 k-points) to 26 s (bands at 73 k-points) on 16 vCPUs (AMD EPYC), summing to 56 s.", "The learned potential PET-OMat, first guess at the structure, which DFT may not use (20 atoms): 10 s on 4 vCPUs (AMD EPYC).", "r²SCAN single point, 10 runs (20 atoms, spin-polarised): from 13 s to 27 s (both of those: 54 k-points, light settings) on 4 vCPUs (AMD EPYC), summing to 3.1 min.", "r²SCAN single point, 11 runs (spin-polarised): from 8 s (40 atoms, 3×3×3 k-mesh, light settings) to 23 s (20 atoms, 200 k-points) on 16 vCPUs, summing to 2.5 min.", "r²SCAN relaxation, 2 runs (20 atoms, spin-polarised): 11 s (36 k-points, 6 steps) and 13 s (54 k-points, 5 steps) on 16 vCPUs (AMD EPYC).", "r²SCAN single point with band energies, 3 runs (20 atoms, 200 k-points, spin-polarised): from 25 s (bands at 81 k-points) to 27 s (bands at 22 k-points) on 16 vCPUs (AMD EPYC), summing to 78 s.", "The learned potential PET-OMat, relaxations of the shaken end members, with the choice of their supercell (80 atoms): 34 s on 4 vCPUs (AMD EPYC).", "icet and the learned potential PET-OMat, search for a special quasirandom structure, and its relaxation to start DFT from (80 atoms): 42 s on 4 vCPUs (AMD EPYC).", "r²SCAN+U relaxation, 2 runs (80 atoms, 3×3×3 k-mesh, spin-polarised, 6 steps): 6.2 to 8.0 min each on 16 vCPUs (AMD EPYC).", "r²SCAN+U single point, 2 runs (80 atoms, 48 k-points, spin-polarised): 5.8 to 6.0 min each on 16 vCPUs (AMD EPYC).", "r²SCAN+U single point with band energies, 2 runs (80 atoms, 48 k-points, spin-polarised): 6.0 min (bands at 22 k-points) and 7.8 min (bands at 37 k-points) on 16 vCPUs (AMD EPYC).", "HSE06 single point with band energies (80 atoms, 8 k-points, bands at 2 k-points, spin-polarised): 4.1 min on 32 vCPUs (AMD EPYC).", "Together these used 17 vCPU-hours.", "Its runs, timed or not, include those on its pure end members."]}}